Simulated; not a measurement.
{"formula": "CsPu(AsO4)2", "space_group": "P-3", "property": "refractive index and optical absorption", "method": {"name": "r²SCAN by independent particles, moved to HSE06's gap, without excitons, local fields, phonons or spin–orbit coupling", "program": "dft", "known_error": "We have no test on magnets, and in our tests on 54 other crystals with direct gaps over 1.2 eV, it missed the refractive index measured below the gap by 3% on average."}, "notes": ["Spin–orbit coupling, which is left out, splits a partly filled f shell, and may change the gap and this spectrum markedly.", "The onsets share the error of HSE06's gap. We have no test on such magnets, and in our tests on four magnetic dioxides of actinides HSE06 missed the measured gap by 0.3 eV on average.", "The remaining notes are on the crystal's structure and ground state.", "A partly filled 5f shell has several states in r²SCAN, and a calculation can end in one that is up to 0.1 eV per atom above the lowest, with another gap and another ranking of the magnetic orders.", "r²SCAN puts the filled 5f levels of plutonium too high and the empty ones too low, so the real gap may be much wider than r²SCAN's, as it was by 1.5 to 2 eV in our tests of three dioxides.", "r²SCAN can choose the wrong magnetic order, or give one to a crystal that really has none."], "caution": "Some of these results are doubtful; see the notes after them.", "values": {"refractive_index_at_long_wavelengths": 1.82, "electronic_permittivity": 3.31, "refractive_index_at_589_nm": 1.89, "refractive_index_at_589_nm_by_polarisation": {"across c": 1.86, "along c": 1.95}, "birefringence_at_long_wavelengths": 0.075, "birefringence_at_589_nm": 0.089, "abbe_number": null, "onset_of_direct_absorption_at_1_per_μm_eV": 2.66, "onset_above_band_gap_eV": 0.09, "onset_of_direct_absorption_at_10_per_μm_eV": 3.45, "direct_absorption_at_589_nm_per_μm": 0, "efficiency_of_an_ideal_solar_cell_0.5_μm_thick_by_direct_absorption_percent": 6.0}, "structure": {"cell": {"a": 5.26, "c": 9.411}, "sites": [["Cs", "1a", 0, 0, 0], ["Pu", "1b", 0, 0, 0.5], ["As", "2d", "1/3", "2/3", 0.2932], ["O", "2d", "1/3", "2/3", 0.12], ["O", "6g", 0.0546, 0.348, 0.3635]], "relaxed_in": "r²SCAN", "starting_structure": "a calculated one from the Alexandria database"}, "ground_state": {"method": "r²SCAN", "program": "dft", "energy_above_hull_meV_per_atom": 16, "magnetic_order": "ferromagnetic"}, "notes_on_the_results": {"notes": ["Every transition is moved up by 1.37 eV, which makes the least direct gap 2.63 eV, as in HSE06. The band gap in HSE06 is 2.57 eV, and without phonons nothing is absorbed between the two.", "The transition across r²SCAN's least direct gap, at M, is forbidden or nearly so: its Kane energy 2|p|²/m is under 0.01 eV. No transition at that point up to 3.0 eV higher has a mean Kane energy of 1 eV.", "Some polarisation reaches 1 per μm at 2.65 eV, but from 2.79 to 3.02 eV none does, and only at 3.08 eV do they all. By axis, it is first reached at 2.65 eV across c and 3.03 eV along c. In between, the strongest absorption falls back to 0.02 per μm, at 2.90 eV.", "Up to 10 eV, the mean ε₂, smoothed by 0.1 eV, has 6 peaks, of which the lowest in energy and the most prominent are 2.1 at 3.6 eV, 2.3 at 4.7 eV, 2.4 at 6.1 eV and 3.1 at 9.0 eV.", "The mean index rises by 0.0815 from 656 to 486 nm, for an Abbe number of 10.9, which doesn't count, since the crystal absorbs at or near those wavelengths.", "Sunlight (AM1.5G) offers 5.4 mA/cm² above the band gap of 2.57 eV, of which a film 500 nm thick on a mirror, with no reflection at its front, absorbs 2.9 by direct transitions. With only the radiative loss of a perfect absorber with that gap, a film's efficiency would be 6.0%. That is as uncertain as the absorption near the edge.", "The shift exceeds the gap that it corrects, so the strength of the absorption near the edge is uncertain. Where that absorption is strong, the index is uncertain too, even at long wavelengths. In a magnet one shift for all transitions is crude, and those within an ion's own shell, which colour many such crystals, are missing. With Pu, spin–orbit coupling could lower the edge by anything from almost nothing to about 1.2 eV, and no value from this spectrum is corrected for that. If p, d or f levels of Pu form a band edge, spin–orbit coupling mixes them, which can brighten a weak or forbidden transition, though not one that parity forbids, and can shrink the spread between polarisations. r²SCAN misplaces the f levels of Pu, so the transitions from or to them are unreliable.", "A weaker band lies below the main absorption, and the onset at 1 per μm may be either's.", "The remaining notes are on the crystal's structure and ground state.", "The ground state's moments on plutonium are the spins alone, without the orbital moments that spin–orbit coupling brings. The real moments on plutonium, and their order, may be quite different, or they may vanish."]}, "run_times": {"this_property": ["HSE06 single point with band energies, 2 runs (12 atoms, 32 k-points, bands at 4 k-points, spin-polarised): 1.9 to 31 min each on 16 vCPUs.", "PBEsol+U single point, 2 runs (12 atoms, 12 k-points, spin-polarised): 23 s to 3.1 min each on 4 vCPUs (Intel Xeon).", "PBEsol+U search for the lowest filling of the orbitals (12 atoms, 12 k-points, spin-polarised, light settings): 4.1 min on 4 vCPUs (Intel Xeon).", "r²SCAN single point with independent-particle optics, 2 runs (12 atoms, 168 k-points, spin-polarised): 9.4 min (1 k-point for the optics, 29 empty bands) and 15 min (57 empty bands, k·p interpolation between the k-points) on 16 vCPUs (Intel Xeon).", "Together these used 16 vCPU-hours."]}}